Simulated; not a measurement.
{"formula": "Fr2PbI2Cl2", "space_group": "I4/mmm", "property": "effective masses", "method": {"name": "r²SCAN+rVV10 without spin–orbit coupling or phonons, as the bare bands' conductivity masses, averaged over each edge's carriers at 300 K", "program": "The DFT code and BoltzTraP2 26.3.1", "known_error": "Without spin–orbit coupling, masses in compounds of Tl, Pb, Bi, Po or At can be far off, and in our tests on two lead chalcogenides were about four times the measured ones or more."}, "notes": ["A carrier's mass is the harmonic mean over directions.", "The distance to the next band is the least at one k-point, among the states within 0.1 eV of the edge.", "Spin–orbit coupling on its heavy atoms can change the masses markedly.", "Values are capped at 50 mₑ. A heavier mass is only rough, and the interpolation's noise can make it far too light.", "Coordinates of k are in the reciprocal axes of the conventional cell.", "The remaining notes are on the crystal's structure and ground state.", "Nearly all the compounds of Fr from which the hull is built are copies of like elements' compounds, so a missing competing phase is likelier than usual.", "Without spin–orbit coupling, the gap in r²SCAN+rVV10 of a halide of Tl or Pb is typically about 10% too narrow.", "With spin–orbit coupling a gap in r²SCAN+rVV10 is usually too narrow, so it needn't be nearer the real one than the gap without."], "values": {"electron_mass_mₑ": 0.41, "electron_masses_by_direction_mₑ": {"in the ab plane": 0.29, "along c": 2.5}, "electron_density_of_states_mass_mₑ": 0.8, "effective_density_of_conduction_states_at_300_K_per_cm3": 1.8e+19, "conduction_bottom_at": "zone-boundary point k = (0.5, 0.5, 0)", "distance_to_the_next_conduction_band_eV": 0.0, "hole_mass_mₑ": 0.64, "hole_masses_by_direction_mₑ": {"in the ab plane": 0.43, "along c": "over 50"}, "hole_density_of_states_mass_mₑ": 1.4, "effective_density_of_valence_states_at_300_K_per_cm3": 4.1e+19, "valence_top_at": "zone-boundary point k = (0.5, 0.5, 0)", "distance_to_the_next_valence_band_eV": 0.61}, "structure": {"cell": {"a": 5.673, "c": 19.113}, "sites": [["Fr", "4e", 0, 0, 0.3707], ["Pb", "2a", 0, 0, 0], ["I", "4e", 0, 0, 0.1677], ["Cl", "4c", 0, 0.5, 0]], "relaxed_in": "r²SCAN+rVV10", "starting_structure": "a guess, made by putting other elements into another crystal's structure, with its cell estimated from like compounds, by learned potentials and a fit to DFT's volumes"}, "ground_state": {"method": "r²SCAN+rVV10", "program": "dft", "energy_above_hull_meV_per_atom": 0, "magnetic_order": "none"}, "notes_on_the_results": {"notes": ["Holes, whose edge lies at the zone-boundary point k = (0.5, 0.5, 0): 0.43 mₑ in the ab plane and 240 along c, with a harmonic mean of 0.64. Their density-of-states mass, with all bands and valleys, is 1.39 mₑ. At the edge's own wavevector, the next band lies 0.71 eV lower. Among the states within 0.1 eV of the edge, that vertical distance falls to about 0.61 eV."]}, "run_times": {"this_property": ["r²SCAN+rVV10 single point with band energies, 2 runs (7 atoms, 32 k-points): 29 s (bands at 64 k-points) and 43 s (bands at 27 k-points) on 4 vCPUs (Intel Xeon).", "r²SCAN+rVV10 single point with band energies, 4 runs (7 atoms, 32 k-points): from 25 s (bands at 132 k-points) to 36 s (bands at 320 k-points) on 16 vCPUs (Intel Xeon), summing to 2.1 min.", "BoltzTraP2, band interpolation and Boltzmann transport (7 atoms, 3 bands, 462 irreducible k-points): 9 s on 4 vCPUs (Intel Xeon).", "Together these used 39 vCPU-minutes."]}}